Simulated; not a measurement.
{"formula": "Rb2PdAuO4", "space_group": "Amm2", "property": "relaxed structure and formation energy", "method": {"name": "r²SCAN", "program": "our DFT code", "known_error": "On oxides and halides in our tests, it missed measured formation enthalpies by 0.07 eV per atom and volumes by 1% on average. Its competing phases and elements may have used any of our builds. Put on one zero, their energies agreed within 0.13 meV per atom in nine of ten, but about one magnetic run in fifty ended in another state."}, "notes": ["A learned potential took the relaxation's first steps, and DFT finished it. No distortion of lower symmetry was looked for, except any that an order of spins or orbitals brings, so the crystal may be unstable against one.", "The values with spin–orbit coupling rest on a further run, with no atom moved and the spins started along c. All the others leave it out. In our tests on six compounds, our DFT code and VASP differed by 0.01 eV per atom on average in the coupling's effect on the formation energy.", "The hull is built from a list of measured and predicted phases of these elements, in the same method. Most of those were relaxed by a learned potential and then loosely by DFT, which in a few left the potential's cell as it was.", "In our tests the cohesive energies of 22 transition metals missed by 0.4 eV per atom on average, and a compound carries its elements' errors in proportion.", "A label such as Rb1 counts that element's sites, in the structure's order.", "The formation energy is relative to bcc Rb, fcc Pd (ferromagnetic in r²SCAN, unlike the real metal; the moments lower that metal by about 10 meV per Pd atom), fcc Au and O₂ molecules.", "Our list of phases has no other structure of this formula, so none was compared.", "r²SCAN can choose the wrong magnetic order, or give one to a crystal that really has none."], "caution": "Some of these results are doubtful; see the notes after them.", "structure": {"cell": {"a": 5.971, "b": 4.704, "c": 12.222}, "sites": [["Rb", "2a", 0, 0, 0], ["Rb", "2b", 0.5, 0, 0.3965], ["Pd", "2a", 0, 0, 0.7003], ["Au", "2b", 0.5, 0, 0.6955], ["O", "4c", 0.2444, 0, 0.5907], ["O", "4c", 0.254, 0, 0.8052]], "relaxed_in": "r²SCAN", "before_relaxation": {"source": "a calculated one from the Open Quantum Materials Database", "space_group": "Amm2", "cell": {"a": 6.051, "b": 4.672, "c": 11.967}, "sites": [["Rb", "2a", 0, 0, 0], ["Rb", "2b", 0.5, 0, 0.3929], ["Pd", "2a", 0, 0, 0.6988], ["Au", "2b", 0.5, 0, 0.6925], ["O", "4c", 0.2433, 0, 0.5855], ["O", "4c", 0.2544, 0, 0.8058]]}}, "values": {"formation_energy_eV_per_atom": -0.909, "energy_above_hull_meV_per_atom": 37, "cohesive_energy_eV_per_atom": 3.46, "band_gap_eV": 0.15, "gap_is_direct": false, "least_direct_gap_eV": 0.17, "density_g_per_cm3": 5.21, "volume_Å3_per_atom": 21.45, "magnetic_order": "ferromagnetic", "kind_of_order_is_decided_in_this_method": false, "net_moment_μB_per_formula_unit": 1.0, "formation_energy_with_spin_orbit_eV_per_atom": -0.924, "band_gap_with_spin_orbit_eV": 0.15, "dimensions_of_bonding": 3, "is_polar": true, "nearest_neighbours_Å": {"Pd–O": 1.98, "Au–O": 1.99, "Rb–O": 2.82}, "neighbours": {"Rb1": "6 O (2 at 2.82 and 4 at 2.98 Å)", "Rb2": "6 O (2 at 2.82 and 4 at 2.99 Å)", "Pd": "4 O (2 at 1.98 and 2 at 1.99 Å) [PdO₄ square, angles 83 to 100°]", "Au": "4 O at 1.99 Å [AuO₄ square, angles 82 to 100°]", "O1": "1 Pd at 1.98 Å, 1 Au at 1.99 Å (Pd–O–Au 97°) and 3 Rb (1 at 2.82 and 2 at 2.98 Å)", "O2": "1 Pd at 1.99 Å, 1 Au at 1.99 Å (Pd–O–Au 97°) and 3 Rb (1 at 2.82 and 2 at 2.99 Å)"}, "shortest_distances_of_other_pairs_Å": {"Pd–Au": 2.99, "Rb–Pd": 3.39, "Rb–Au": 3.4}, "lowest_mixture_of_other_formulas": [{"formula": "RbAuO2", "space_group": "Cmcm", "share_of_atoms": 0.5, "formation_energy_eV_per_atom": -0.89, "structure_is_from": "the Materials Project"}, {"formula": "Rb3Pd2O4", "space_group": "Cmcm", "share_of_atoms": 0.281, "formation_energy_eV_per_atom": -1.129, "structure_is_by_analogy": true}, {"formula": "RbPd2O4", "space_group": "P2_1/m", "share_of_atoms": 0.219, "formation_energy_eV_per_atom": -0.839, "structure_is_from": "our own calculations"}], "energy_above_that_mixture_meV_per_atom": 37}, "notes_on_the_results": {"notes": ["Through its 4 O, Pd shares edges with 2 Au. Through its 4 O, Au shares edges with 2 Pd. That count leaves out Rb.", "The magnetic order is undecided, since an order that lay near or below parallel spins in rougher runs has no final run on this structure.", "A distortion to a lower symmetry shifts atoms by up to 0.05 Å, which is averaged out in the structure that is given. Before that averaging, Pd has 4 O (1 at 1.94, 1 at 1.95 and 2 at 2.02 Å).", "Both edges of the gap belong to the minority spin. Its gap is called direct or indirect in the zone of the magnetic cell, which is twice as large as the crystal's primitive cell and folds its bands.", "Spin–orbit coupling changes the gap by at most a third, and on average narrows the direct gaps by under a third of the least one, so the bands are taken not to be inverted by it.", "Without a U, the gap in r²SCAN of a compound with moments on an open d shell can be several times too narrow."]}, "run_times": {"relaxation_and_ground_state": ["The learned potential PET-MAD, first guess at the structure, which DFT may not use (8 atoms): 9 s on 4 vCPUs (Intel Xeon).", "Our DFT code, r²SCAN single point, 9 runs: from 13 s (8 atoms, 120 k-points, light settings) to 43 s (16 atoms, 60 k-points, spin-polarised, light settings) on 4 vCPUs (Intel Xeon), summing to 3.6 min.", "Our DFT code, r²SCAN single point, 11 runs (spin-polarised): from 11 s (16 atoms, 72 k-points, light settings) to 2.4 min (32 atoms, 160 k-points) on 16 vCPUs, summing to 6.2 min.", "Our DFT code, r²SCAN relaxation, 3 runs (spin-polarised): from 21 s (8 atoms, 216 k-points, 5 steps) to 3.6 min (32 atoms, 160 k-points, 5 steps) on 16 vCPUs (Intel Xeon), summing to 5.7 min.", "Our DFT code, r²SCAN single point with band energies, 3 runs (16 atoms, spin-polarised): from 24 s (48 k-points, bands at 18 k-points) to 48 s (108 k-points, bands at 49 k-points) on 16 vCPUs (Intel Xeon), summing to 1.9 min.", "Our DFT code, r²SCAN+SOC single point with band energies, 2 runs (16 atoms, 48 k-points): 58 s (bands at 18 k-points) and 68 s (with a search for the band edges over many further k-points) on 16 vCPUs (Intel Xeon).", "Together these used 4.5 vCPU-hours."]}}